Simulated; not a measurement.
{"formula": "Sr2PdAg3Sn4", "space_group": "P-4m2", "property": "optical response and colour of a metal", "method": {"name": "r²SCAN", "program": "dft", "known_error": "In our tests on 21 metals, its reflectance near 633 nm missed the measured one by 4 percentage points in the median, but by 19 to 28 in copper, TiN and AuAl₂, and in an earlier test by 38 in VN."}, "notes": ["The spectrum is that of independent particles, without local fields or spin–orbit coupling. The free electrons' damping isn't calculated, but taken as 0.1 eV. The transitions between bands are smeared by 0.1 eV, and their lifetimes, which would smooth peaks and dips, are left out.", "A reflectance is a flat surface's at normal incidence, and the colour is that of its mirror reflection in daylight. They and ε are means over polarisations. The film is free-standing and has that mean ε, and the sunlight is AM1.5G. The sphere is far smaller than the wavelength, and a value for a range is a mean over photon energy. The dip is the lowest clear local minimum from 390 to 750 nm, and its place is only rough.", "r²SCAN puts the filled d bands of Ag too high, so any transitions from them begin too low, in a true metal by some tenths of an eV.", "The lowest plasmon is taken as the first energy at which ε₁ rises through zero with an ε₂ under 2, or under 5 if that zero is sharp. The strongest peak of energy loss can lie far higher. Over 8 eV ε₁ often grazes zero, so the plasmon can be many eV wide, and another zero could have counted. Its energy hasn't been tested against measurement."], "values": {"unscreened_plasma_energy_of_free_electrons_eV": 5.12, "least_unscreened_plasma_energy_over_polarisations_eV": 3.39, "polarisation_of_plasmon_and_onset": "across c", "lowest_plasmon_eV": 11.33, "interband_onset_eV": null, "reflectance_percent": {"450 nm": 38, "550 nm": 56, "633 nm": 67, "650 nm": 69}, "permittivity_at_633_nm": {"ε1": -8.5, "ε2": 7.8}, "dip_in_reflectance": {"wavelength_nm": 490, "reflectance_percent": 32}, "interband_ε2": {"0.5 eV": 58, "0.75 eV": 36, "1 eV": 35, "1.25 eV": 17, "1.5 eV": 14, "2 eV": 7.2, "3 eV": 9.9, "5 eV": 5.1}, "plasmonic_quality_−ε1/ε2_at_633_nm": 1.1, "colour_CIELAB": {"L*": 78, "a*": 10, "b*": 18, "C*": 20}, "sunlight_absorbed_by_an_opaque_piece_percent": 35, "daylight_through_a_10_nm_film_percent": 52, "width_of_hyperbolic_range_eV": 0.0, "absorption_of_a_small_sphere_in_water_um2_per_um3": {"400 to 700 nm": 28, "700 to 1350 nm": 4.9}, "mean_interband_ε2_from_800_to_2500_nm": 29}, "structure": {"cell": {"a": 4.693, "c": 11.363}, "sites": [["Sr", "2g", 0, 0.5, 0.239], ["Pd", "1a", 0, 0, 0], ["Ag", "1b", 0.5, 0.5, 0], ["Ag", "2g", 0, 0.5, 0.6414], ["Sn", "1c", 0.5, 0.5, 0.5], ["Sn", "1d", 0, 0, 0.5], ["Sn", "2g", 0, 0.5, 0.8802]], "relaxed_in": "r²SCAN", "starting_structure": "a calculated one from the Alexandria database"}, "ground_state": {"method": "r²SCAN", "program": "dft", "energy_above_hull_meV_per_atom": 38, "magnetic_order": "none"}, "notes_on_the_results": {"notes": ["The free electrons' plasma energy is 5.12 eV (5.8 across c and 3.4 along c). The plasmon is given for light polarised across c, where the crystal conducts best. That polarisation's ε₁ first rises through zero at 2.52 eV, but with an ε₂ of 6.8 that is too damped to count as a plasmon. The lowest zero that is sharp, or has little loss, is the plasmon at 11.33 eV.", "Up to 8 eV, the mean ε₂ of the transitions between bands has a local peak of 10 at 3.0 eV. For light polarised across c, the ε₂ of the transitions between bands is already over 1 at 0.3 eV, the lowest energy that is looked at, so no onset is given. A clear window, in which it stays under 1 just above the plasmon, is looked for only where the plasmon lies under 5 eV.", "At 633 nm, depending on the polarisation, it reflects 70% across c and 61% along c, a contrast of 9 points.", "Between 0.5 and 5 eV, a small sphere of it in water absorbs with its most prominent peak at 2.33 eV, where its cross-section for each volume is 48 μm² per μm³ and ε is −3.7 + 4.9i for the polarisation that absorbs most. By 5 eV that cross-section has risen further, to 100. The sphere's plasmon needs ε₁ near −3.5 and a small ε₂.", "From 2.71 eV to 3.64 eV, ε₁ is negative for one polarisation and positive for another, and that is the widest of several such stretches. But to count as hyperbolic it has to be larger in size than ε₂ in both, and no such range is 0.05 eV wide. Within that stretch it comes nearest at 3.11 eV, where ε is −2.0 + 9.5i across c and 2.4 + 11i along c."]}, "run_times": {"this_property": ["r²SCAN single point with independent-particle optics (10 atoms, 256 k-points, 128-point k-mesh for the optics, 163 bands, k·p interpolation between the k-points): 2.3 min on 4 vCPUs (AMD EPYC)."]}}